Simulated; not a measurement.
{"formula": "Ta3Ru4Sn", "space_group": "Pmmm", "property": "plasma frequency and Fermi velocity", "method": {"name": "r²SCAN", "program": "The DFT code and BoltzTraP2 26.3.1", "known_error": "In our tests on 28 metals, its plasma frequencies missed the measured ones by 13% in the median and were mostly too high, most of all in the magnets Fe and FeSn, at 1.7 and 2.6 times the measured."}, "notes": ["BoltzTraP2 interpolated the bands from 270 irreducible k-points. The sums over the Fermi surface are at 300 K, without spin–orbit coupling. The plasma frequency is Drude's, unscreened. All electrons are taken to have one mean free path λ, which isn't calculated. Correlations that make electrons heavier are left out."], "values": {"plasma_frequency_eV": 4.31, "rms_fermi_velocity_1e5_m_per_s": 3.84, "resistivity_times_mean_free_path_1e-16_ohm_m2": 10.8, "lowest_plasma_frequency_eV": 2.26, "highest_plasma_frequency_eV": 5.96, "resistivity_times_mean_free_path_along_best_axis_1e-16_ohm_m2": 5.65, "resistivity_times_mean_free_path_along_worst_axis_1e-16_ohm_m2": 35.4}, "structure": {"cell": {"a": 3.383, "b": 4.328, "c": 8.672}, "sites": [["Ta", "1a", 0, 0, 0], ["Ta", "2r", 0, 0.5, 0.2457], ["Ru", "1f", 0.5, 0.5, 0], ["Ru", "1h", 0.5, 0.5, 0.5], ["Ru", "2s", 0.5, 0, 0.2458], ["Sn", "1c", 0, 0, 0.5]], "relaxed_in": "r²SCAN", "starting_structure": "a calculated one from the Alexandria database"}, "ground_state": {"method": "r²SCAN", "program": "dft", "energy_above_hull_meV_per_atom": 86, "magnetic_order": "none"}, "notes_on_the_results": {"notes": ["The plasma frequency is 5.96 eV along a, 3.90 along b and 2.26 along c, with a root mean square of 4.31. On their own k-mesh, these sums have 0.77 states per eV and atom at the Fermi level.", "The resistivity times λ is 5.65 × 10⁻¹⁶ Ω m² along a, 13.8 along b and 35.4 along c, with a harmonic mean of 10.8."]}, "run_times": {"this_property": ["r²SCAN single point with band energies (8 atoms, 378 k-points, bands at 112 k-points): 32 s on 4 vCPUs (Intel Xeon).", "r²SCAN single point with band energies, 2 runs (8 atoms, 378 k-points): 8 s (bands at 270 k-points) and 15 s (bands at 320 k-points) on 16 vCPUs (Intel Xeon).", "BoltzTraP2, band interpolation and Boltzmann transport, 2 runs (8 atoms, 7 bands): 5 s (112 irreducible k-points) and 6 s (270 irreducible k-points) on 4 vCPUs (AMD EPYC).", "Together these used 9.0 vCPU-minutes."]}}